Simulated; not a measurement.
{"material": "amorphous Al₀.₈Be₀.₂O₁.₄ on 4H-SiC", "family": "amorphous insulators on GaN and silicon carbide", "design": {"channel": "4H-SiC", "host": "Al", "guest": "Be", "share": 0.2, "nitrogen": 0}, "what": "one cell of amorphous Al₀.₈Be₀.₂O₁.₄", "formula": "Al44Be11O77", "method": "Quenched from the melt with the learned potential PET-MAD, which also gave the vibrations, and relaxed with its cell in r²SCAN (our DFT code). The gap with vibrations is from one snapshot, so its difference from the gap at rest is noisy. A gap is at Γ. It passes over one filled level for every 20 anions, and up to as many empty ones that are spread over fewer than ten atoms. Our DFT code is version 0.2.0, and VASP is version 6.6.1, in our patched build r10. PET-MAD gives forces in two ways, as the gradient of its energy and by a quicker direct prediction, which needn't agree with it. This cell was quenched with the gradient, and the glasses in the method's own check against measurements with the direct forces. The optical permittivity is from r²SCAN in VASP.", "check_against_measurements": {"summary": "Barriers for holes were compared with 18 photoemission values from three groups, mostly of simple oxides on GaN. A change of insulator within one group's values was 0.63 eV off, against 1.03 eV for predicting no change, but among the metal oxides alone it was hardly better than predicting no change. Barriers for electrons failed the same check (1.6 eV off, no better than no change), and oxynitrides, the interface's own dipole and the other properties are unchecked.", "properties": {"barrier for holes": {"bar": "missed, with an error in a change of 0.63 eV, where 0.5 was allowed and predicting no change gives 1.03", "least_change_taken_as_resolved": "0.65 eV"}}, "failed": {"barrier for electrons": "an error in a change of 1.63 eV, against a bar of 0.50 and 1.60 for predicting no change"}}, "known_limit": "Against 12 measured cases on GaN and SiC, ten of this method's conduction edges were within about 0.8 eV, as often high as low. MgO's was about 3 eV too low, and that of an oxide of Al and Ti 1.5 eV too high. So a change in the barrier for electrons between insulators was no better than predicting none.", "caveats": ["By our own rule, a cell is partly crystallised if its cations' strongest Bragg peak is over half a perfect crystal's. Glassy ones have 0.15 to 0.4 of it, and some lie between.", "The hybrid's gaps of these glasses can miss those of real films by about 2 eV either way. Silica's is 9.9 eV against a measured 8.9 (Afanas'ev and Stesmans, 2000), and MgO's barriers on GaN are 2.3 eV for holes and 0.1 for electrons, against a measured 1.2 and 2.8 (Supardan and colleagues, 2019)."], "quench_ps": 14.4, "partly_crystallised": false, "density_g_cm3": 2.754, "optical_permittivity_zz": 2.598, "gap_ev": {"r2scan": 4.433, "hse06": 5.511, "dielectric_dependent_pbe0": 7.6, "dielectric_dependent_pbe0_with_vibrations": 7.048}, "cations": {"Al": {"anions_around": 4.386, "median_bond_angstrom": 1.799}, "Be": {"anions_around": 3.273, "median_bond_angstrom": 1.583}}, "largest_force_left_ev_angstrom": 0.021, "structure_from_learned_potential": {"lattice_angstrom": [[11.508, 0.0, 0.0], [0.0, 11.508, 0.0], [0.0, 0.0, 11.508]], "sites_fractional": [["Al", 0.6795, 0.7959, 0.3608], ["Al", 0.7476, 0.402, 0.3678], ["Al", 0.2393, 0.815, 0.4384], ["O", 0.7629, 0.2767, 0.0812], ["O", 0.8393, 0.4684, 0.6955], ["Al", 0.9627, 0.0842, 0.1671], ["Al", 0.8279, 0.4054, 0.0329], ["Al", 0.337, 0.8782, 0.1935], ["Be", 0.1069, 0.0373, 0.7791], ["O", 0.6005, 0.7007, 0.4681], ["O", 0.1795, 0.542, 0.9259], ["Al", 0.9417, 0.4938, 0.4622], ["O", 0.0567, 0.7624, 0.9812], ["O", 0.461, 0.2844, 0.6643], ["O", 0.7456, 0.2556, 0.3182], ["O", 0.7911, 0.9738, 0.6672], ["O", 0.2908, 0.7533, 0.9399], ["O", 0.8184, 0.0924, 0.8987], ["Al", 0.5172, 0.8557, 0.7734], ["O", 0.0121, 0.0141, 0.6931], ["Al", 0.0953, 0.6592, 0.6324], ["O", 0.7866, 0.0321, 0.4348], ["Be", 0.1865, 0.7406, 0.2428], ["O", 0.8591, 0.8664, 0.8473], ["O", 0.1889, 0.846, 0.1486], ["Al", 0.7611, 0.5869, 0.7617], ["O", 0.1908, 0.2053, 0.3536], ["O", 0.8136, 0.3368, 0.8955], ["O", 0.1795, 0.2904, 0.9806], ["Be", 0.2414, 0.518, 0.2283], ["O", 0.4888, 0.7337, 0.6842], ["O", 0.669, 0.6925, 0.2336], ["O", 0.1973, 0.9736, 0.4819], ["Al", 0.4836, 0.4021, 0.3148], ["O", 0.9089, 0.4404, 0.3198], ["O", 0.6541, 0.5475, 0.6311], ["Al", 0.8141, 0.9414, 0.9787], ["Al", 0.9372, 0.0202, 0.4271], ["O", 0.428, 0.1128, 0.4416], ["O", 0.3107, 0.1607, 0.8426], ["Al", 0.7311, 0.659, 0.5343], ["Al", 0.6798, 0.0117, 0.1856], ["O", 0.7901, 0.5288, 0.4719], ["O", 0.1024, 0.7577, 0.3506], ["Be", 0.8051, 0.851, 0.7205], ["Al", 0.5215, 0.8143, 0.5427], ["O", 0.9802, 0.4324, 0.0698], ["O", 0.4035, 0.2744, 0.2742], ["O", 0.208, 0.954, 0.7382], ["Al", 0.0087, 0.3746, 0.2199], ["Al", 0.1791, 0.6705, 0.0118], ["Al", 0.2702, 0.8862, 0.8661], ["O", 0.7349, 0.8848, 0.2466], ["Al", 0.1593, 0.2649, 0.8104], ["Be", 0.8048, 0.2211, 0.2], ["Al", 0.6847, 0.9894, 0.5504], ["O", 0.8087, 0.087, 0.1757], ["Al", 0.1714, 0.3961, 0.6045], ["O", 0.3525, 0.4805, 0.2923], ["O", 0.0268, 0.3919, 0.5391], ["Al", 0.8989, 0.3546, 0.7749], ["O", 0.8578, 0.6231, 0.8825], ["O", 0.0406, 0.3758, 0.8265], ["Al", 0.002, 0.242, 0.5829], ["O", 0.8001, 0.7703, 0.0475], ["O", 0.2733, 0.3715, 0.7786], ["Al", 0.2647, 0.3358, 0.3394], ["O", 0.4052, 0.9435, 0.8294], ["O", 0.3926, 0.0731, 0.643], ["Al", 0.9535, 0.7442, 0.8658], ["Al", 0.7681, 0.1884, 0.4579], ["O", 0.4069, 0.5129, 0.6684], ["Al", 0.877, 0.0721, 0.7508], ["Al", 0.433, 0.1244, 0.2888], ["O", 0.6267, 0.559, 0.8391], ["O", 0.5505, 0.0706, 0.2203], ["O", 0.1385, 0.2489, 0.654], ["Be", 0.7424, 0.7823, 0.1646], ["O", 0.953, 0.2372, 0.1983], ["O", 0.8996, 0.2208, 0.6994], ["O", 0.7514, 0.5346, 0.0654], ["O", 0.7651, 0.3337, 0.5145], ["Al", 0.1773, 0.1335, 0.9862], ["O", 0.4092, 0.5867, 0.8718], ["O", 0.1513, 0.4174, 0.2569], ["O", 0.5814, 0.9206, 0.6541], ["O", 0.5522, 0.794, 0.9108], ["O", 0.0223, 0.02, 0.2986], ["O", 0.001, 0.6256, 0.5134], ["Be", 0.7878, 0.2146, 0.9589], ["Al", 0.4969, 0.167, 0.5712], ["O", 0.5173, 0.5835, 0.061], ["O", 0.3156, 0.0228, 0.2493], ["Al", 0.9726, 0.7598, 0.4336], ["Al", 0.4208, 0.4011, 0.567], ["Al", 0.5285, 0.591, 0.7142], ["O", 0.5202, 0.3796, 0.4593], ["O", 0.8173, 0.7507, 0.4287], ["O", 0.7749, 0.7239, 0.6764], ["Al", 0.0891, 0.9027, 0.0515], ["Al", 0.095, 0.4172, 0.965], ["O", 0.4482, 0.8353, 0.0928], ["O", 0.6655, 0.9571, 0.0356], ["O", 0.2811, 0.3818, 0.499], ["O", 0.1773, 0.5383, 0.6736], ["O", 0.3108, 0.7779, 0.3062], ["Be", 0.558, 0.8802, 0.0181], ["O", 0.9396, 0.1669, 0.4733], ["Be", 0.7486, 0.4459, 0.5882], ["Be", 0.3441, 0.0504, 0.7628], ["O", 0.1942, 0.9745, 0.9622], ["Al", 0.1683, 0.0805, 0.2783], ["Al", 0.4408, 0.7088, 0.9831], ["O", 0.4887, 0.3526, 0.9083], ["O", 0.6244, 0.4545, 0.2681], ["Al", 0.2868, 0.5249, 0.7905], ["O", 0.1225, 0.096, 0.1256], ["O", 0.9845, 0.8953, 0.5051], ["Al", 0.1055, 0.9154, 0.6064], ["O", 0.3803, 0.8596, 0.5056], ["Al", 0.6339, 0.5662, 0.164], ["Al", 0.5219, 0.4944, 0.9315], ["Al", 0.3434, 0.0074, 0.5154], ["O", 0.0343, 0.7379, 0.7421], ["O", 0.1747, 0.7736, 0.5737], ["Al", 0.4006, 0.2853, 0.8085], ["O", 0.6438, 0.1399, 0.5536], ["O", 0.9511, 0.9661, 0.0567], ["O", 0.2021, 0.6254, 0.1564], ["O", 0.0843, 0.1367, 0.8612], ["O", 0.6068, 0.9059, 0.4446], ["Be", 0.7975, 0.6472, 0.0006]]}, "structure_after_r2scan": {"lattice_angstrom": [[11.351, 0.059, 0.134], [0.059, 11.672, -0.149], [0.134, -0.149, 11.466]], "sites_fractional": [["Al", 0.6802, 0.7883, 0.3591], ["Al", 0.6893, 0.393, 0.3998], ["Al", 0.2359, 0.8157, 0.4395], ["O", 0.7587, 0.2766, 0.0863], ["O", 0.8383, 0.4688, 0.6972], ["Al", 0.9652, 0.0948, 0.1675], ["Al", 0.823, 0.4026, 0.0368], ["Al", 0.3358, 0.8819, 0.1941], ["Be", 0.1126, 0.0295, 0.775], ["O", 0.5954, 0.6951, 0.4659], ["O", 0.1781, 0.547, 0.921], ["Al", 0.9377, 0.4932, 0.4486], ["O", 0.0641, 0.7731, 0.9699], ["O", 0.4602, 0.2855, 0.6583], ["O", 0.7385, 0.2619, 0.3312], ["O", 0.7902, 0.974, 0.6662], ["O", 0.2974, 0.7539, 0.9399], ["O", 0.8153, 0.099, 0.8957], ["Al", 0.5225, 0.8491, 0.7757], ["O", 0.0102, 0.0136, 0.6961], ["Al", 0.088, 0.6538, 0.6306], ["O", 0.7859, 0.0306, 0.4324], ["Be", 0.1855, 0.7421, 0.2405], ["O", 0.8498, 0.8692, 0.8493], ["O", 0.1877, 0.8471, 0.1466], ["Al", 0.7634, 0.5932, 0.7606], ["O", 0.1863, 0.2119, 0.3556], ["O", 0.8056, 0.3359, 0.8973], ["O", 0.1769, 0.2966, 0.9738], ["Be", 0.2422, 0.5155, 0.2134], ["O", 0.4853, 0.7316, 0.6858], ["O", 0.6662, 0.6957, 0.2287], ["O", 0.1871, 0.9658, 0.4987], ["Al", 0.4782, 0.4036, 0.3003], ["O", 0.9417, 0.4717, 0.3031], ["O", 0.6504, 0.5468, 0.6314], ["Al", 0.8177, 0.9605, 0.9748], ["Al", 0.9401, 0.0152, 0.4277], ["O", 0.4134, 0.1088, 0.4538], ["O", 0.3471, 0.1617, 0.8712], ["Al", 0.7255, 0.6498, 0.531], ["Al", 0.6885, 0.0053, 0.1999], ["O", 0.7806, 0.511, 0.4673], ["O", 0.0986, 0.7558, 0.3477], ["Be", 0.8035, 0.8518, 0.7186], ["Al", 0.5188, 0.8104, 0.5438], ["O", 0.9758, 0.432, 0.0634], ["O", 0.407, 0.2697, 0.2785], ["O", 0.1938, 0.9242, 0.7438], ["Al", 0.0141, 0.3793, 0.2091], ["Al", 0.1801, 0.6759, 0.009], ["Al", 0.272, 0.8836, 0.8664], ["O", 0.7492, 0.8788, 0.2511], ["Al", 0.1528, 0.2755, 0.8042], ["Be", 0.8006, 0.2273, 0.2079], ["Al", 0.6846, 0.9831, 0.5485], ["O", 0.8091, 0.0924, 0.1837], ["Al", 0.1659, 0.4006, 0.5875], ["O", 0.351, 0.4811, 0.2823], ["O", 0.021, 0.3901, 0.5269], ["Al", 0.893, 0.3566, 0.7767], ["O", 0.865, 0.6246, 0.8762], ["O", 0.0353, 0.3806, 0.8259], ["Al", 0.0028, 0.2448, 0.5776], ["O", 0.821, 0.7558, 0.0529], ["O", 0.2786, 0.3693, 0.7855], ["Al", 0.2631, 0.3361, 0.3289], ["O", 0.411, 0.9397, 0.8362], ["O", 0.389, 0.0705, 0.6597], ["Al", 0.9496, 0.752, 0.8666], ["Al", 0.7652, 0.1856, 0.4652], ["O", 0.405, 0.5115, 0.6628], ["Al", 0.874, 0.0767, 0.7446], ["Al", 0.4318, 0.12, 0.3004], ["O", 0.6301, 0.567, 0.8397], ["O", 0.5555, 0.0621, 0.239], ["O", 0.1402, 0.2611, 0.6466], ["Be", 0.756, 0.7771, 0.1651], ["O", 0.9493, 0.2452, 0.2023], ["O", 0.9023, 0.2233, 0.7001], ["O", 0.7469, 0.5326, 0.0594], ["O", 0.739, 0.3243, 0.5373], ["Al", 0.1961, 0.1415, 0.9799], ["O", 0.4132, 0.5844, 0.8646], ["O", 0.1653, 0.4049, 0.2261], ["O", 0.582, 0.9145, 0.6552], ["O", 0.5604, 0.7933, 0.9123], ["O", 0.0261, 0.0261, 0.2959], ["O", 0.992, 0.6207, 0.5148], ["Be", 0.7809, 0.2189, 0.9604], ["Al", 0.4898, 0.1566, 0.5799], ["O", 0.5131, 0.589, 0.0614], ["O", 0.314, 0.0261, 0.25], ["Al", 0.9687, 0.7515, 0.4328], ["Al", 0.4253, 0.4, 0.5614], ["Al", 0.5225, 0.5913, 0.7201], ["O", 0.5301, 0.3939, 0.4464], ["O", 0.8137, 0.7345, 0.4258], ["O", 0.7709, 0.7239, 0.6733], ["Al", 0.0941, 0.9098, 0.0482], ["Al", 0.0951, 0.4236, 0.9624], ["O", 0.4525, 0.8375, 0.0954], ["O", 0.6739, 0.9538, 0.0445], ["O", 0.2863, 0.3858, 0.4888], ["O", 0.1706, 0.5332, 0.6723], ["O", 0.3099, 0.7833, 0.3044], ["Be", 0.5657, 0.8784, 0.0223], ["O", 0.9351, 0.1622, 0.4776], ["Be", 0.7457, 0.442, 0.5984], ["Be", 0.3811, 0.0589, 0.7909], ["O", 0.2059, 0.9804, 0.9663], ["Al", 0.1685, 0.0918, 0.2714], ["Al", 0.4451, 0.7123, 0.9855], ["O", 0.5033, 0.359, 0.9059], ["O", 0.6175, 0.4544, 0.2581], ["Al", 0.286, 0.5212, 0.7866], ["O", 0.1276, 0.1113, 0.1217], ["O", 0.9754, 0.8876, 0.5056], ["Al", 0.0913, 0.8929, 0.6191], ["O", 0.3772, 0.8598, 0.5102], ["Al", 0.6312, 0.5688, 0.1628], ["Al", 0.5282, 0.4998, 0.9315], ["Al", 0.3317, 0.0028, 0.5334], ["O", 0.021, 0.7511, 0.7292], ["O", 0.1717, 0.7593, 0.5672], ["Al", 0.4089, 0.2903, 0.8144], ["O", 0.6372, 0.1298, 0.5568], ["O", 0.9555, 0.9783, 0.0512], ["O", 0.2026, 0.6271, 0.1517], ["O", 0.1127, 0.1376, 0.8479], ["O", 0.6072, 0.8982, 0.4446], ["Be", 0.8067, 0.6393, 0.9999]]}, "run_times": ["r²SCAN and HSE06 on the channel's crystal in our DFT code (8 atoms): 8 s on 16 vCPUs (Intel Xeon).", "melt and quench of the insulator on the channel with PET-MAD, 10 runs (300 atoms): 827 to 1,998 s each on 16 vCPUs (AMD EPYC, Intel Xeon).", "r²SCAN relaxation of the stack in our DFT code, 10 runs (396 atoms): 160 to 632 s each on 16 vCPUs (Intel Xeon).", "melt, quench and vibrations of the glass with PET-MAD, on its energy's gradient, 6 runs (132 atoms): 3,872 to 4,116 s each on 4 vCPUs (Intel Xeon).", "r²SCAN relaxation of the glass in our DFT code, 6 runs (132 atoms): 118 to 235 s each on 16 vCPUs (AMD EPYC).", "levels of the glass in our DFT code, once with HSE06 and twice with dielectric-dependent PBE0, 6 runs (132 atoms): 149 to 251 s each on 16 vCPUs (AMD EPYC, Intel Xeon)."]}